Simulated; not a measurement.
{"series": "Capture at the (+1/0) level of defects on a site of O in wurtzite ZnO", "what_changes": "the atom that is put in", "about": "These values are gathered from the members' own records, and the series may have further members that aren't given here. A pair of members is compared in the methods that have both. The methods disagree on it if two put it in opposite orders, each by more than any stated margin, and it's otherwise too close to tell if one is within that margin. Signs are counted likewise. A percentage is null where the mean size is within the margin. Agreement between methods doesn't show that they're right.", "quantities": [{"quantity": "the level above the valence band, in eV", "methods_and_checks": ["DFT, in supercells of 120 to 224 sites, with the screened hybrid HSE06, r²SCAN with 1/ε∞ of exact exchange (DD-r²SCAN), the middle-range hybrid HISS and plain r²SCAN. Each has its own band edges and its own curves, along the line between the two charges' minima. A small v is a vacancy. HSE06's levels passed their lab check, missing 55 measured ones, mostly in Si, Ge and GaN, by 0.13 eV on average (10% of the gap), while HISS's and r²SCAN's failed it. HSE06's differences within a host missed by 0.14 eV, nearly their own mean size, its only three in oxides were about 0.4 eV too shallow, and no gate oxide or silicon nitride was checked."], "members": [{"member": "v_O", "note": "+1 is never the stable charge.", "HSE06": 1.38, "DD-r²SCAN": 1.93, "HISS": 2.05}, {"member": "C_O", "note": "+1 is never the stable charge.", "HSE06": 1.3, "DD-r²SCAN": 1.82, "HISS": 1.89, "r²SCAN": 0.5}, {"member": "N_O", "note": "+1 is never the stable charge. It's outside the gap in r²SCAN.", "HSE06": 0.36, "DD-r²SCAN": 0.83}, {"member": "P_O", "note": "+1 is never the stable charge. Its own record has further notes.", "HSE06": 1.26, "DD-r²SCAN": 1.53, "HISS": 1.68, "r²SCAN": 0.13}, {"member": "As_O", "HSE06": 1.35, "DD-r²SCAN": 1.76, "HISS": 1.82, "r²SCAN": 0.52}, {"member": "Se_O", "DD-r²SCAN": 0.69, "HISS": 0.69}, {"member": "Te_O", "DD-r²SCAN": 1.29, "HISS": 1.29, "r²SCAN": 0.17}]}, {"quantity": "the mean of the two charges' relaxation energies, in eV", "methods_and_checks": ["DFT, in supercells of 120 to 224 sites, with the screened hybrid HSE06, r²SCAN with 1/ε∞ of exact exchange (DD-r²SCAN), the middle-range hybrid HISS and plain r²SCAN. Each has its own band edges and its own curves, along the line between the two charges' minima. A small v is a vacancy. These missed their lab check: 20 in HSE06, mostly in GaN, were too large by 0.17 eV on average (53% of their mean), as an offset and not a factor, though changes within a host were good to 28%."], "members": [{"member": "v_O", "note": "+1 is never the stable charge. r²SCAN's rests on an extended curve.", "HSE06": 1.09, "DD-r²SCAN": 1.17, "HISS": 1.27, "r²SCAN": 0.92}, {"member": "C_O", "note": "+1 is never the stable charge.", "HSE06": 0.79, "DD-r²SCAN": 0.89, "HISS": 0.96, "r²SCAN": 0.58}, {"member": "N_O", "note": "+1 is never the stable charge. r²SCAN's rests on an extended curve.", "HSE06": 0.69, "DD-r²SCAN": 0.85, "HISS": 1.05, "r²SCAN": 0.28}, {"member": "P_O", "note": "+1 is never the stable charge. Its own record has further notes. HSE06's, DD-r²SCAN's, HISS's and r²SCAN's rest on an extended curve.", "HSE06": 1.99, "DD-r²SCAN": 2.13, "HISS": 2.31, "r²SCAN": 1.54}, {"member": "As_O", "HSE06": 0.65, "DD-r²SCAN": 0.7, "HISS": 0.75, "r²SCAN": 0.51}, {"member": "Se_O", "note": "HSE06's rests on an extended curve.", "HSE06": 0.56, "DD-r²SCAN": 0.61, "HISS": 0.71}, {"member": "Te_O", "note": "r²SCAN's rests on an extended curve.", "HSE06": 0.61, "DD-r²SCAN": 0.65, "HISS": 0.71, "r²SCAN": 0.46}], "agreement": {"margin": 0.03, "all methods": {"on_each_member's_sign": {"agree": 7, "disagree": 0}, "on_each_pair's_order": {"agree": 17, "disagree": 3, "too_close_to_tell": 1}}, "DD-r²SCAN against HSE06": {"on_each_member's_sign": {"agree": 7, "disagree": 0}, "on_each_pair's_order": {"agree": 21, "disagree": 0}, "mean_difference": 0.0886, "mean_absolute_difference_as_percent_of_the_mean_size": 9.7, "mean_absolute_difference_in_changes_between_members_as_percent_of_their_mean_size": 10.9}, "HISS against HSE06": {"on_each_member's_sign": {"agree": 7, "disagree": 0}, "on_each_pair's_order": {"agree": 19, "disagree": 1, "too_close_to_tell": 1}, "mean_difference": 0.197, "mean_absolute_difference_as_percent_of_the_mean_size": 21.6, "mean_absolute_difference_in_changes_between_members_as_percent_of_their_mean_size": 23.2}, "r²SCAN against HSE06": {"on_each_member's_sign": {"agree": 6, "disagree": 0}, "on_each_pair's_order": {"agree": 13, "disagree": 2}, "mean_difference": -0.255, "mean_absolute_difference_as_percent_of_the_mean_size": 26.3, "mean_absolute_difference_in_changes_between_members_as_percent_of_their_mean_size": 28.5}}}, {"quantity": "the classical barrier to capturing an electron, in eV, where the level is in the gap and the curves give one under 2.5", "methods_and_checks": ["DFT, in supercells of 120 to 224 sites, with the screened hybrid HSE06, r²SCAN with 1/ε∞ of exact exchange (DD-r²SCAN), the middle-range hybrid HISS and plain r²SCAN. Each has its own band edges and its own curves, along the line between the two charges' minima. A small v is a vacancy. These missed their lab check: half of 16 in HSE06 were 0.12 to 2.3 eV where the measured activation energy is under 0.09, so a high one doesn't show that the real capture is slow."], "members": [{"member": "v_O", "note": "+1 is never the stable charge. HSE06's, DD-r²SCAN's and HISS's rest on an extended curve.", "HSE06": 0.0, "DD-r²SCAN": 0.02, "HISS": 0.01, "r²SCAN": 0.01}, {"member": "C_O", "note": "+1 is never the stable charge. HSE06's, DD-r²SCAN's, HISS's and r²SCAN's rest on an extended curve.", "HSE06": 0.05, "DD-r²SCAN": 0.09, "HISS": 0.07, "r²SCAN": 0.01}, {"member": "N_O", "note": "+1 is never the stable charge. HSE06's, DD-r²SCAN's and HISS's rest on an extended curve."}, {"member": "P_O", "note": "+1 is never the stable charge. Its own record has further notes. DD-r²SCAN's rests on an extended curve."}, {"member": "As_O", "note": "HSE06's, DD-r²SCAN's, HISS's and r²SCAN's rest on an extended curve.", "r²SCAN": 0.02}, {"member": "Se_O"}, {"member": "Te_O"}]}, {"quantity": "the classical barrier to capturing a hole, in eV, where the level is in the gap and the curves give one under 2.5", "methods_and_checks": ["DFT, in supercells of 120 to 224 sites, with the screened hybrid HSE06, r²SCAN with 1/ε∞ of exact exchange (DD-r²SCAN), the middle-range hybrid HISS and plain r²SCAN. Each has its own band edges and its own curves, along the line between the two charges' minima. A small v is a vacancy. These missed their lab check: half of 16 in HSE06 were 0.12 to 2.3 eV where the measured activation energy is under 0.09, so a high one doesn't show that the real capture is slow."], "members": [{"member": "v_O", "note": "+1 is never the stable charge. r²SCAN's rests on an extended curve.", "HSE06": 0.03, "DD-r²SCAN": 0.17, "r²SCAN": 0.07}, {"member": "C_O", "note": "+1 is never the stable charge.", "r²SCAN": 0.0}, {"member": "N_O", "note": "+1 is never the stable charge. DD-r²SCAN's rests on an extended curve.", "HSE06": 0.03, "DD-r²SCAN": 0.01, "HISS": 0.0}, {"member": "P_O", "note": "+1 is never the stable charge. Its own record has further notes. HISS's rests on an extended curve.", "HSE06": 0.0, "HISS": 0.08}, {"member": "As_O", "note": "HSE06's, DD-r²SCAN's, HISS's and r²SCAN's rest on an extended curve.", "r²SCAN": 0.0}, {"member": "Se_O", "note": "HSE06's, DD-r²SCAN's and HISS's rest on an extended curve.", "HSE06": 0.02, "DD-r²SCAN": 0.01, "HISS": 0.0}, {"member": "Te_O", "note": "HSE06's, DD-r²SCAN's and HISS's rest on an extended curve.", "HSE06": 0.04, "r²SCAN": 0.04}]}]}